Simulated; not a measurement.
{"formula": "Sr6Bi2PN", "space_group": "P2_1/c", "property": "effective masses", "method": {"name": "r²SCAN+rVV10 without spin–orbit coupling or phonons, as the bare bands' conductivity masses, averaged over each edge's carriers at 300 K", "program": "The DFT code and BoltzTraP2 26.3.1", "known_error": "Without spin–orbit coupling, masses in compounds of Tl, Pb, Bi, Po or At can be far off, and in our tests on two lead chalcogenides were about four times the measured ones or more."}, "notes": ["A carrier's mass is the harmonic mean over directions.", "The distance to the next band is the least at one k-point, among the states within 0.1 eV of the edge.", "A density-of-states mass gives the effective density of states at 300 K, and can lie under the conductivity mass where a band isn't parabolic.", "Spin–orbit coupling on its heavy atoms can change the masses markedly.", "The remaining notes are on the crystal's structure and ground state.", "Without spin–orbit coupling, the gap in r²SCAN+rVV10 of a compound of Pb, Bi or Po can be far wider than the real one, as it is in PbTe and Bi₂Te₃.", "With spin–orbit coupling a gap in r²SCAN+rVV10 is usually too narrow, so it needn't be nearer the real one than the gap without."], "structure": {"cell": {"a": 7.683, "b": 7.71, "c": 13.352, "beta": 125.06}, "sites": [["Sr", "4e", 0.2099, 0.0097, 0.2639], ["Sr", "4e", 0.2535, 0.6971, 0.0289], ["Sr", "4e", 0.3319, 0.2235, 0.0277], ["Bi", "4e", 0.2552, 0.0298, 0.7502], ["P", "2a", 0, 0, 0], ["N", "2d", 0.5, 0, 0.5]], "relaxed_in": "r²SCAN+rVV10", "starting_structure": "a calculated one from the Alexandria database"}, "values": {"electron_mass_mₑ": 0.14, "electron_masses_by_direction_mₑ": {"normal to the ab plane": 0.11, "along b": 0.15, "along a": 0.18}, "electron_density_of_states_mass_mₑ": 0.13, "effective_density_of_conduction_states_at_300_K_per_cm3": 1.2e+18, "conduction_bottom_at": "Γ", "distance_to_the_next_conduction_band_eV": 0.13, "hole_mass_mₑ": 0.59, "hole_masses_by_direction_mₑ": {"along b": 0.48, "at 8° from c": 0.62, "at 8° from the normal to the bc plane": 0.74}, "hole_density_of_states_mass_mₑ": 0.65, "effective_density_of_valence_states_at_300_K_per_cm3": 1.3e+19, "valence_top_at": "Γ", "distance_to_the_next_valence_band_eV": 0.0}, "ground_state": {"method": "r²SCAN+rVV10", "program": "dft", "energy_above_hull_meV_per_atom": 36, "magnetic_order": "none"}, "run_times": {"this_property": ["r²SCAN+rVV10 single point with band energies, 6 runs (20 atoms, 36 k-points): from 15 s (bands at 30 k-points) to 41 s (bands at 320 k-points) on 16 vCPUs (AMD EPYC), summing to 3.0 min.", "BoltzTraP2, band interpolation and Boltzmann transport (20 atoms, 7 bands, 454 irreducible k-points): 21 s on 4 vCPUs (AMD EPYC).", "Together these used 49 vCPU-minutes."]}}